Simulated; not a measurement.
{"formula": "Cs2NaCl3", "space_group": "Cmcm", "property": "Bader charges", "method": {"name": "r²SCAN+rVV10, with Bader's analysis of the density", "program": "our DFT code", "known_error": "In our tests on over 100 crystals, our DFT code's and VASP's mean charges of an element differed by 0.01 e in the median, and by about 0.3 e at most, in perchlorates, where our DFT code's match a calculation with all the electrons."}, "notes": ["A Bader charge is not an oxidation state: in a salt it's usually smaller, and in an alloy it also counts how the atoms share the space.", "Our own script averages the atoms' charges, and gives any maximum of the density on a bond between two like atoms of a non-metal or metalloid to those atoms.", "The remaining notes are on the crystal's structure and ground state.", "The gap of a halide in r²SCAN+rVV10 is typically 25 to 35% too narrow, by our tests."], "structure": {"cell": {"a": 4.316, "b": 23.849, "c": 7.836}, "sites": [["Cs", "4c", 0, 0.0045, 0.25], ["Cs", "4c", 0, 0.8301, 0.25], ["Na", "4c", 0, 0.6546, 0.25], ["Cl", "4c", 0, 0.2176, 0.25], ["Cl", "8f", 0, 0.4164, 0.0086]], "relaxed_in": "r²SCAN+rVV10", "starting_structure": "a calculated one from the Alexandria database"}, "values": {"mean_charges_e": {"Cs": 0.86, "Na": 0.87, "Cl": -0.86}, "mean_basin_volumes_Å3": {"Cs": 37.2, "Na": 9.9, "Cl": 38.3}}, "ground_state": {"method": "r²SCAN+rVV10", "program": "our DFT code", "energy_above_hull_meV_per_atom": 50, "magnetic_order": "none"}, "run_times": {"this_property": ["Our DFT code, r²SCAN+rVV10 single point with Bader charges (12 atoms, 135 k-points): 13 s on 16 vCPUs (Intel Xeon)."]}}